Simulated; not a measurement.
{"formula": "FeSi2", "space_group": "Cmce", "property": "point defect", "of": {"defect": "interstitial H"}, "method": {"name": "HSE06 supercell at one k-point, with the atoms relaxed from where r²SCAN left them after a search in PBEsol, and corrected for its size, with r²SCAN's changes of energy in a larger supercell of 144 atoms", "program": "VASP 6.6.1, with our DFT code for the band gap and the permittivities, and pydefect 0.10.1 for the correction", "known_error": "This sort of defect wasn't checked systematically, but donors' levels deeper than 0.1 eV were 0.3 eV from measured ones on average, and anion vacancies' 0.5 eV; those tests had no larger supercell and no relaxation in the hybrid."}, "notes": ["Charges from +1 to −1 were calculated, in a supercell of 72 atoms whose images lie 9.8 Å apart. There, at one mean-value k-point, away from Γ, VASP relaxed 28 defect structures with PBEsol, and then, with r²SCAN, the best at each charge that the defect held. A relaxation stops, often at its first step in the second functional, once it is predicted to gain under 4 meV more in the first or 8 meV in the second, and that gain is counted. One that runs out of steps may have up to 50 meV left. The size correction (after Kumagai and Oba) uses a static permittivity of 38 to 40 by axis.", "Only its likeliest places were calculated, so a lower one may have been missed. Only the nearest neighbours are listed, so longer bonds may be left out.", "HSE06 may make the gap of a non-magnetic compound of Fe far too wide, as it does pyrite's by over 1 eV, so levels may lie nearer one edge or both than is given.", "The remaining notes are on the crystal's structure and ground state.", "In an intermetallic compound, boride, carbide or silicide of a transition metal, the gap in r²SCAN can be too wide as well as too narrow."], "caution": "Some of these results are doubtful; see the notes after them.", "structure": {"cell": {"a": 9.815, "b": 7.704, "c": 7.755}, "sites": [["Fe", "8d", 0.2168, 0, 0], ["Fe", "8f", 0, 0.1932, 0.1878], ["Si", "16g", 0.1267, 0.0444, 0.727], ["Si", "16g", 0.1282, 0.2265, 0.4506]], "relaxed_in": "r²SCAN", "starting_structure": "a measured one from the Crystallography Open Database"}, "values": {"host_band_gap_eV": 1.62}, "ground_state": {"method": "r²SCAN", "program": "our DFT code", "energy_above_hull_meV_per_atom": 0, "magnetic_order": "none"}, "notes_on_the_results": {"notes": ["VASP then relaxed the perfect cell and three of the defect's structures in HSE06, on the same lattice. The perfect cell's atoms moved by up to 0.02 Å, which gained 0.04 eV, and the defect's structures were given the same moves beforehand. The valence-band top is the perfect cell's highest level, moved by r²SCAN's step from its k-point to the true top. The gap of 1.62 eV is HSE06's by our DFT code on r²SCAN's structure, plus the 0.02 eV by which relaxing widened it at the cell's k-point.", "A carrier that is widely spread in r²SCAN isn't shown to be localised in the hybrid. In so small a cell its exchange with itself and the size correction then make its level too deep, so that isn't settled.", "With r²SCAN, VASP also relaxed the states that are stable or nearly so in a larger supercell, of 144 atoms whose images lie 12.5 Å apart, and corrected them likewise. That changed their energies by +0.02 eV at +1, 0.00 eV at 0 and −0.07 eV at −1. HSE06 wasn't run in that cell, and its energies at those charges are given the same changes.", "As the Fermi level rises through the gap, the defect's charge seems to go from +1 to 0. (+1/0) isn't settled, and came out 0.96 eV above the valence-band top and 0.66 eV below the conduction-band bottom. No negative state was found to be stable in the gap.", "Counting from the valence-band top, the study from r²SCAN's energies, in HSE06's gap of 1.60 eV on r²SCAN's structure, has (+1/0) at 1.50 eV.", "At a charge of +1, it has 2 Fe at 1.69 Å. At a charge of 0, with one unpaired electron, it has 2 Fe at 1.66 to 1.68 Å.", "At a charge of −1 it can rearrange, but the best such structure that was found misses being stable by 0.65 eV where it comes nearest: it has 8 Si at 2.16 Å.", "The defect's own relaxation in HSE06 gained 0.01 eV at +1, 0.05 eV at 0 and 0.00 eV at −1.", "From H₂ gas at 1000 K and 1 bar, whatever else that would form, H⁺ came out at 0.34 eV with the Fermi level at the valence-band top, which isn't settled.", "The following capture's numbers are only for information, and aren't settled, since its level isn't. At a charge of 0 the defect can capture a hole from the valence-band top, which frees 0.96 eV. The atoms then move, by 1.1 amu^½ Å in mass-weighted distance, and give 0.18 eV to phonons, so the emission peaks at 0.78 eV. Of that relaxation, 0.05 eV is the correction for the cell's size, mostly for the ions' polarisation beyond it. The motion and its forces are only those within the cell. By the forces that set off that motion, the phonons' mean energy is 38 meV, and so the Huang–Rhys factor is 4.8. That makes the band 0.20 eV wide at half its height in the cold, and 0.25 eV at 300 K. The two states' parabolas cross 0.82 eV up, which is the classical barrier to capture without light. Any error in HSE06's gap passes into these energies.", "At a charge of 0 the host's own atoms have taken moments in the hybrid, which the runs without spin lack. That can make it far too stable, so these levels and energies can't be trusted. This method has missed carriers that trap themselves on low-spin Co in its oxides, so it may miss one on Fe here, and a level near a band edge may in truth be deeper."]}, "run_times": {"this_property": ["Our DFT code, r²SCAN single point (24 atoms, 36 k-points): 13 s on 4 vCPUs (AMD EPYC).", "Our DFT code, HSE06 single point with band energies (24 atoms, 64 k-points, bands at 4 k-points): 3.9 min on 16 vCPUs (AMD EPYC).", "Our DFT code, r²SCAN single point with band energies (24 atoms, 64 k-points, bands at 4 k-points): 18 s on 4 vCPUs (AMD EPYC).", "Our DFT code, r²SCAN DFPT Γ-point phonons, permittivity and Born charges with their ground state (24 atoms, 72 k-points, further k-points of its own for the field's response): 91 s on 16 vCPUs (AMD EPYC).", "pydefect, finite-size charge corrections, 33 runs: 2 to 3 s each on 4 vCPUs, summing to 75 s.", "Its runs, timed or not, include those on the perfect crystal, and the semilocal search for the defect's structures."]}}